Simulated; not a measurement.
{"formula": "La2Au12Al7", "space_group": "P-6", "property": "plasma frequency and Fermi velocity", "method": {"name": "r²SCAN", "program": "The DFT code and BoltzTraP2 26.3.1", "known_error": "In our tests on 28 metals, its plasma frequencies missed the measured ones by 13% in the median and were mostly too high, most of all in the magnets Fe and FeSn, at 1.7 and 2.6 times the measured."}, "notes": ["BoltzTraP2 interpolated the bands from 1232 irreducible k-points. The sums over the Fermi surface are at 300 K, without spin–orbit coupling. The plasma frequency is Drude's, unscreened. All electrons are taken to have one mean free path λ, which isn't calculated. Correlations that make electrons heavier are left out."], "values": {"plasma_frequency_eV": 3.45, "rms_fermi_velocity_1e5_m_per_s": 4.59, "resistivity_times_mean_free_path_1e-16_ohm_m2": 20.4, "lowest_plasma_frequency_eV": 2.85, "highest_plasma_frequency_eV": 4.41, "resistivity_times_mean_free_path_along_best_axis_1e-16_ohm_m2": 13.3, "resistivity_times_mean_free_path_along_worst_axis_1e-16_ohm_m2": 28.0}, "structure": {"cell": {"a": 10.168, "c": 4.387}, "sites": [["La", "1a", 0, 0, 0], ["La", "1d", "1/3", "2/3", 0.5], ["Au", "3j", 0.165, 0.3974, 0], ["Au", "3j", 0.3712, 0.1711, 0], ["Au", "3k", 0.016, 0.7661, 0.5], ["Au", "3k", 0.563, 0.4312, 0.5], ["Al", "1e", "2/3", "1/3", 0], ["Al", "3j", 0.0231, 0.5531, 0], ["Al", "3k", 0.2756, 0.0079, 0.5]], "relaxed_in": "r²SCAN", "starting_structure": "a calculated one from the Alexandria database"}, "ground_state": {"method": "r²SCAN", "program": "dft", "energy_above_hull_meV_per_atom": 15, "magnetic_order": "none"}, "notes_on_the_results": {"notes": ["The plasma frequency is 2.85 eV in the ab plane and 4.41 along c, with a root mean square of 3.45. On their own k-mesh, these sums have 0.40 states per eV and atom at the Fermi level.", "The resistivity times λ is 28.0 × 10⁻¹⁶ Ω m² in the ab plane and 13.3 along c, with a harmonic mean of 20.4."]}, "run_times": {"this_property": ["r²SCAN single point with band energies, 10 runs (21 atoms, 144 k-points): from 19 s (bands at 72 k-points) to 3.3 min (bands at 320 k-points) on 16 vCPUs, summing to 17 min.", "BoltzTraP2, band interpolation and Boltzmann transport, 5 runs (21 atoms): from 4 s (10 bands, 30 irreducible k-points) to 9 s (11 bands, 1,232 irreducible k-points) on 4 vCPUs (AMD EPYC), summing to 27 s.", "Together these used 4.5 vCPU-hours."]}}